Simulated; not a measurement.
{"formula": "Y4Pd2Cu", "space_group": "R-3m", "property": "optical response and colour of a metal", "method": {"name": "r²SCAN", "program": "dft", "known_error": "In our tests on 21 metals, its reflectance near 633 nm missed the measured one by 4 percentage points in the median, but by 19 to 28 in copper, TiN and AuAl₂, and in an earlier test by 38 in VN."}, "notes": ["The spectrum is that of independent particles, without local fields or spin–orbit coupling. The free electrons' damping isn't calculated, but taken as 0.1 eV. The transitions between bands are smeared by 0.1 eV, and their lifetimes, which would smooth peaks and dips, are left out.", "A reflectance is a flat surface's at normal incidence, and the colour is that of its mirror reflection in daylight. They and ε are means over polarisations. The film is free-standing and has that mean ε, and the sunlight is AM1.5G. The sphere is far smaller than the wavelength, and a value for a range is a mean over photon energy.", "The lowest plasmon is taken as the first energy at which ε₁ rises through zero with an ε₂ under 2, or under 5 if that zero is sharp. The strongest peak of energy loss can lie far higher. Over 8 eV ε₁ often grazes zero, so the plasmon can be many eV wide, and another zero could have counted. Its energy hasn't been tested against measurement."], "values": {"unscreened_plasma_energy_of_free_electrons_eV": 3.71, "polarisation_of_plasmon_and_onset": "none, as they are those of the mean ε", "lowest_plasmon_eV": 11.38, "interband_onset_eV": null, "reflectance_percent": {"450 nm": 35, "550 nm": 46, "633 nm": 54, "650 nm": 57}, "permittivity_at_633_nm": {"ε1": -4.5, "ε2": 7.7}, "interband_ε2": {"0.5 eV": 102, "0.75 eV": 63, "1 eV": 30, "1.25 eV": 18, "1.5 eV": 12, "2 eV": 7.7, "3 eV": 5.1, "5 eV": 6.5}, "plasmonic_quality_−ε1/ε2_at_633_nm": 0.58, "colour_CIELAB": {"L*": 74, "a*": 4, "b*": 13, "C*": 14}, "sunlight_absorbed_by_an_opaque_piece_percent": 40, "daylight_through_a_10_nm_film_percent": 50, "width_of_hyperbolic_range_eV": 0.0, "absorption_of_a_small_sphere_in_water_um2_per_um3": {"400 to 700 nm": 33, "700 to 1350 nm": 6.5}, "mean_interband_ε2_from_800_to_2500_nm": 41}, "structure": {"cell": {"a": 4.906, "c": 24.026}, "sites": [["Y", "6c", 0, 0, 0.125], ["Y", "6c", 0, 0, 0.3751], ["Pd", "6c", 0, 0, 0.2496], ["Cu", "3a", 0, 0, 0]], "relaxed_in": "r²SCAN", "starting_structure": "a calculated one from the Alexandria database"}, "ground_state": {"method": "r²SCAN", "program": "dft", "energy_above_hull_meV_per_atom": 80, "magnetic_order": "none"}, "notes_on_the_results": {"notes": ["The free electrons' plasma energy is 3.71 eV (3.7 across c and 3.8 along c). The mean ε₁ first rises through zero at 2.82 eV, but with an ε₂ of 5.5 that is too damped to count as a plasmon. The lowest zero that is sharp, or has little loss, is the plasmon at 11.38 eV.", "Up to 8 eV, the mean ε₂ of the transitions between bands has local peaks of 102 at 0.5 eV, 12 at 4.4 eV and 8.6 at 6.0 eV. It is already over 1 at 0.3 eV, the lowest energy that is looked at, so no onset is given. A clear window, in which it stays under 1 just above the plasmon, is looked for only where the plasmon lies under 5 eV.", "At 633 nm, depending on the polarisation, it reflects 52% across c and 59% along c, a contrast of 6 points by the unrounded values.", "Between 0.5 and 5 eV, a small sphere of it in water absorbs with its most prominent peak at 2.75 eV, where its cross-section for each volume is 40 μm² per μm³ and ε is −0.51 + 5.3i. By 5 eV that cross-section has risen further, to 67. The sphere's plasmon needs ε₁ near −3.5 and a small ε₂.", "From 5.36 eV to 5.42 eV, ε₁ is negative for one polarisation and positive for another. But to count as hyperbolic it has to be larger in size than ε₂ in both, and no such range is 0.05 eV wide. Within that stretch it comes nearest at 5.39 eV, where ε is −0.08 + 5.9i across c and 0.08 + 6.0i along c."]}, "run_times": {"this_property": ["r²SCAN single point with independent-particle optics (7 atoms, 392 k-points, 128 bands, k·p interpolation between the k-points): 65 s on 4 vCPUs (AMD EPYC)."]}}